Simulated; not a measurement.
{"property": "core-level binding energies and their shifts (XPS)", "surface": "amorphous Al₂O₃ with 7.2 OH per nm²", "species": "EtCOOH (propionic acid), adsorbed whole. 1 of its O is bonded to 1 Al of the surface. It donates 1 hydrogen bond.", "structure_from": "r²SCAN+rVV10 in our DFT code relaxed it, after a search with a learned potential. It's the lowest structure found in which the adsorbate stays whole, and its reactions, which may lead lower, weren't searched for. In that functional it lies at -1.48 eV from the clean slab and the free adsorbate.", "series": ["Core levels after adsorption of the carboxylic acids, RCOOH, on amorphous Al₂O₃ with 7.2 OH per nm², changing the group R", "Core levels after adsorption of ethyl compounds, EtX, on amorphous Al₂O₃ with 7.2 OH per nm², changing the head group X", "Core levels after adsorption of EtCOOH on hydroxylated amorphous oxides, changing the oxide"], "slab": "The slab was cut from a glass that the learned potential PET-MAD-S 1.6 quenched from the melt, and that r²SCAN+rVV10 relaxed to zero stress. Its lower part is held, and carries three split water molecules. That potential placed the water, and annealed the slab, and r²SCAN+rVV10 then chose among several forms. Here its cell has 36 Al, 63 O, 20 H and 3 C in all, on 1.11 nm², which makes 0.90 of the added species per nm². This is one patch of 1.1 nm² of one glass, whose sites differ from each other and from other patches'. The clean face is metastable, as a rearranged form of a slab of 111 atoms lies about 1.0 eV lower in r²SCAN+rVV10.", "definition": "A binding energy is the energy that takes one electron out of that atom's core shell, with the other electrons relaxed and the nuclei held, as in the main line of an X-ray photoelectron spectrum (XPS). It counts from the clean face's vacuum level, with the substrate's own lines held where they are on the clean face, as spectra are aligned in practice. A measured spectrum counts from the sample's Fermi level, and so lies several eV lower, so it's the distances between the lines here, the substrate's included, that compare with one. A shift is this line less the other, so that a positive one is a higher binding energy. Its initial-state part is the change in the depth of the shell's Kohn–Sham level without a hole, and its final-state part is the rest, which is negative where the hole is better screened. Satellites, multiplets and vibrations are left out.", "method": "Plane-wave PAW DFT in VASP 6.6.1, in r²SCAN, HSE06 and PBEsol, all on that one structure, with a cutoff of 450 eV, real-space projectors, Gaussian smearing of 0.05 eV, the Γ point, and the Coulomb kernel cut off across the vacuum. The PAW files are Al_GW, O, H and C. Each energy is the difference of two self-consistent total energies, with and without the hole (ΔSCF). The hole is spherical and has no spin, and the rest of the core is frozen. The runs have no spin. The electron leaves the slab. Our own classical correction turns the thin slab, with a hole in every cell, into a thick solid with one hole. It treats the hole as a charge in a layered dielectric (after Komsa and Pasquarello, Phys. Rev. Lett. 110, 095505, 2013), whose permittivity is the slab's own answer to a field in r²SCAN. With a hole the bands' fillings are held, with few or no empty bands, so VASP's warnings of too few bands and of their order are expected. The energy is minimised until a step gains under 3 meV, or for at most 16 steps (twice, if those still gain over 30), in PBEsol from the ground state's orbitals, and then in each other functional from the last one's. That aims at the state which grows out of the ground state, though where the hole pulls an empty level down, electrons can drift into it. Charges are Bader's, from critic2, and count the hole's own. They're only a rough guide to a shift, since a hole makes its atom's basin swell, and the border between two atoms of one element moves easily. So a species' gain of Bader electrons overstates what the hole draws from the slab, most of all where its atom is bonded to the surface. A bond here is a distance within about 0.4 Å of the sum of two covalent radii.", "scale": "The calculation gives only differences, so each functional is made to match one measured line of each element, which no shift depends on: O 1s at 539.9 eV in H2O gas (as given by Ozaki et al., 2016); C 1s at 290.84 eV in CH4 gas (as given by Wang and Chong, 2025); Al 2p3/2 at 72.7 eV from the Fermi level in aluminium (as given by Preobrajenski et al., 2021), with HSE06 made to match r²SCAN on AlCl3 gas instead. ", "known_errors": "Our lab check was on OH, water and small molecules on oxides, half of them on TiO₂. r²SCAN missed 14 measured shifts between two lines of one element in one sample by 0.30 eV on average, or 11% of their mean size (HSE06 by 0.31 eV and PBEsol by 0.29 eV), and by 1.1 at most, and had the right sign in 14 of the 14 of 0.2 eV or more. It missed 4 distances between lines of unlike elements by 0.34 eV on average, or 0.16% (HSE06 by 0.26 eV and PBEsol by 0.53 eV), and by 0.5 at most. That met our own marks. The scale of Al is set in a metallic crystal, and carries over to other materials less well. On such scales r²SCAN's binding energies of gases were off from measurements by -0.1 to +0.1 eV for Sn, -1.2 to -0.3 eV for Ti, -1.1 to -0.3 eV for Cr, +0.3 to +0.4 eV for Fe and +0.2 to +0.9 eV for Co (at most 0.3%), and no other element was tested. A distance between such a line and another element's has that error too, and shifts between like compounds should be surer. On the molecules by which we chose the PAW files, r²SCAN's shifts differed on average from those of all-electron PySCF, whose whole core relaxes, by 0.03 eV for O (2%; 8 molecules; 0.05 eV in the final-state part alone), 0.05 eV for C (1%; 10 molecules; 0.03 eV in the final-state part alone) and 0.15 eV for Al (6%; 6 molecules; 0.09 eV in the final-state part alone). In tests on a few insulators and semiconductors, a line moved by 0.03 eV on average and 0.16 at most with the holes twice as far apart, at the same coverage (21 holes, in PBEsol); by 0.03 eV on average and 0.10 at most with a thicker slab (9 holes, in PBEsol); by 0.01 eV on average and 0.08 at most with a finer k-mesh (15 holes, in PBEsol); by 0.03 eV on average and 0.13 at most with a cutoff of 600 eV and exact projectors (9 holes, in r²SCAN). Between our thin slabs of one compound, the distance of the substrate's own lines from each other varies by up to about 0.4 eV (0.7 in SrTiO₃). No shift of a surface species from a free molecule was checked against measurements, and such a one also has the error of the face's vacuum level. The lines are for this coverage, and include the field of the species in the other cells. In three PBEsol tests outside metals, a quarter of the coverage moved a line by 0.14 to 0.37 eV, or 14 to 27% of the species' change to the vacuum level. A line also depends on its structure: bonds 0.02 Å shorter moved one molecule's Hf 4f by 0.22 eV.", "substrate": {"about": "Its own lines are of a hole on one atom near the clean slab's middle, which is only 5 Å under its outermost atoms, moved by their initial-state shifts to the mean of that element's atoms there.", "binding_energy_eV": {"Al 2p3/2": {"r²SCAN": 79.2, "HSE06": 79.16, "PBEsol": 78.93}, "O 1s": {"r²SCAN": 536.03, "HSE06": 535.99, "PBEsol": 536.04}}, "standard_deviation_of_those_atoms'_levels_in_r²SCAN_eV": {"Al": 0.38, "O": 0.44}, "electronic_permittivity_in_the_slab's_middle_in_r²SCAN": 2.8, "change_of_the_vacuum_level_from_the_clean_face's_in_r²SCAN_eV": -0.57}, "lines": [{"line": "O 1s", "atom": "O1", "which_is": "O in EtCOOH, bonded to C, and to Al of the surface", "atoms_like_it_with_itself": 1, "bond_lengths_ang": {"C": [1.24], "surface Al": [1.9]}, "height_over_the_clean_face's_outermost_heavy_atom_ang": 0.0, "binding_energy_eV": {"r²SCAN": 538.13, "HSE06": 538.12, "PBEsol": 538.1}, "shifts": [{"from": "the substrate's own line", "eV": {"r²SCAN": 2.09, "HSE06": 2.13, "PBEsol": 2.06}, "initial-state_part_in_r²SCAN_eV": 1.47, "final-state_part_in_r²SCAN_eV": 0.62}, {"from": "free EtCOOH's O bonded to C", "eV": {"r²SCAN": 0.07, "HSE06": 0.07, "PBEsol": -0.02}, "initial-state_part_in_r²SCAN_eV": 1.12, "final-state_part_in_r²SCAN_eV": -1.05}], "in_r²SCAN": {"bader_charge_without_and_with_the_hole_e": [-1.33, -0.76], "species'_gain_of_bader_electrons_with_the_hole": 0.12, "correction_for_the_hole's_images_already_included_eV": 3.07}}, {"line": "C 1s", "atom": "C2", "which_is": "C in EtCOOH, bonded to 2 O and C", "atoms_like_it_with_itself": 1, "bond_lengths_ang": {"O": [1.24, 1.29], "C": [1.5]}, "height_over_the_clean_face's_outermost_heavy_atom_ang": 1.0, "rerun": "So r²SCAN and HSE06 were run again from r²SCAN's own ground state, which stops sooner, with less of that transfer, and those are the values here. Where a transfer is real, the first value may be the better one. PBEsol's correction for the images takes the new dipole too. At first r²SCAN gave 294.52 eV.", "doubt": "Its energy was slow to settle, probably as electrons drifted into a level that the hole pulls down. So every functional's value may include some or all of that transfer, and a measured line may be split, or lie higher. ", "binding_energy_eV": {"r²SCAN": 294.98, "HSE06": 295.24, "PBEsol": 294.72}, "shifts": [{"from": "free EtCOOH's C bonded to 2 O and C", "eV": {"r²SCAN": 0.01, "HSE06": 0.05, "PBEsol": -0.15}, "initial-state_part_in_r²SCAN_eV": 1.24, "final-state_part_in_r²SCAN_eV": -1.23}], "in_r²SCAN": {"bader_charge_without_and_with_the_hole_e": [1.63, 0.49], "species'_gain_of_bader_electrons_with_the_hole": 0.18, "correction_for_the_hole's_images_already_included_eV": 3.11}}, {"line": "O 1s", "atom": "O3", "which_is": "O in EtCOOH, bonded to H and C", "atoms_like_it_with_itself": 1, "bond_lengths_ang": {"H": [1.04], "C": [1.29]}, "hydrogen_bonds": ["donated to O, 1.53 Å from the H"], "height_over_the_clean_face's_outermost_heavy_atom_ang": 1.3, "binding_energy_eV": {"r²SCAN": 539.06, "HSE06": 539.09, "PBEsol": 538.98}, "shifts": [{"from": "the substrate's own line", "eV": {"r²SCAN": 3.03, "HSE06": 3.1, "PBEsol": 2.94}, "initial-state_part_in_r²SCAN_eV": 2.29, "final-state_part_in_r²SCAN_eV": 0.74}, {"from": "free EtCOOH's O bonded to H and C", "eV": {"r²SCAN": -0.95, "HSE06": -0.93, "PBEsol": -1.03}, "initial-state_part_in_r²SCAN_eV": 0.35, "final-state_part_in_r²SCAN_eV": -1.3}], "in_r²SCAN": {"bader_charge_without_and_with_the_hole_e": [-1.24, -0.73], "species'_gain_of_bader_electrons_with_the_hole": 0.14, "correction_for_the_hole's_images_already_included_eV": 3.15}}, {"line": "C 1s", "atom": "C4", "which_is": "C in EtCOOH, bonded to 3 H and C", "atoms_like_it_with_itself": 1, "bond_lengths_ang": {"H": [1.09, 1.09, 1.09], "C": [1.52]}, "height_over_the_clean_face's_outermost_heavy_atom_ang": 1.6, "binding_energy_eV": {"r²SCAN": 290.56, "HSE06": 290.6, "PBEsol": 290.49}, "shifts": [{"from": "free EtCOOH's C bonded to 3 H and C", "eV": {"r²SCAN": -0.38, "HSE06": -0.36, "PBEsol": -0.46}, "initial-state_part_in_r²SCAN_eV": 0.42, "final-state_part_in_r²SCAN_eV": -0.8}], "in_r²SCAN": {"bader_charge_without_and_with_the_hole_e": [0.07, -1.1], "species'_gain_of_bader_electrons_with_the_hole": 0.06, "correction_for_the_hole's_images_already_included_eV": 3.25}}, {"line": "C 1s", "atom": "C5", "which_is": "C in EtCOOH, bonded to 2 H and 2 C", "atoms_like_it_with_itself": 1, "bond_lengths_ang": {"H": [1.09, 1.1], "C": [1.5, 1.52]}, "height_over_the_clean_face's_outermost_heavy_atom_ang": 1.9, "binding_energy_eV": {"r²SCAN": 291.17, "HSE06": 291.25, "PBEsol": 291.11}, "shifts": [{"from": "free EtCOOH's C bonded to 2 H and 2 C", "eV": {"r²SCAN": -0.26, "HSE06": -0.23, "PBEsol": -0.35}, "initial-state_part_in_r²SCAN_eV": 0.54, "final-state_part_in_r²SCAN_eV": -0.8}], "in_r²SCAN": {"bader_charge_without_and_with_the_hole_e": [0.06, -1.07], "species'_gain_of_bader_electrons_with_the_hole": 0.08, "correction_for_the_hole's_images_already_included_eV": 3.26}}, {"line": "Al 2p3/2", "atom": "Al6", "which_is": "surface Al bonded to 5 O, and to O of the species", "atoms_like_it_with_itself": 1, "bond_lengths_ang": {"O": [1.81, 1.88, 1.89, 1.96, 2.19], "species O": [1.9]}, "height_over_the_clean_face's_outermost_heavy_atom_ang": -1.9, "binding_energy_eV": {"r²SCAN": 79.88, "HSE06": 79.85, "PBEsol": 79.58}, "shifts": [{"from": "the substrate's own line", "eV": {"r²SCAN": 0.68, "HSE06": 0.7, "PBEsol": 0.65}, "initial-state_part_in_r²SCAN_eV": 0.53, "final-state_part_in_r²SCAN_eV": 0.15}], "in_r²SCAN": {"bader_charge_without_and_with_the_hole_e": [2.53, 2.99], "correction_for_the_hole's_images_already_included_eV": 2.78}}], "agreement_of_the_functionals": {"shifts_whose_sign_they_agree_on": 6, "shifts_whose_sign_they_disagree_on": 0, "other_shifts_within_0.1_eV_of_zero_in_one_or_more": 2, "their_mean_span": "0.11 eV, or 12% of the shifts' mean size"}, "clean_face's_top_atoms'_binding_energies_in_r²SCAN_eV": ["O bonded to H and 2 Al, 1.3 Å deep: 537.32", "O bonded to H and 2 Al, 2.4 Å deep: 537.54", "Al bonded to 5 O, 1.4 Å deep: 79.40", "Al bonded to 5 O, 3.2 Å deep: 79.84", "O bonded to H and Al, 0.0 Å deep: 536.31", "O bonded to H and Al, 0.5 Å deep: 537.19", "O bonded to H and 3 Al, 2.9 Å deep: 537.35", "Al bonded to 6 O, 2.8 Å deep: 79.67", "O bonded to 3 Al, 2.8 Å deep: 535.97", "O bonded to 3 Al, 2.8 Å deep: 536.76", "Al bonded to 4 O, 3.0 Å deep: 79.31", "O bonded to 2 Al, 2.5 Å deep: 535.84"], "structure": {"about": "In Å, with z along the outward normal. The atoms with lines are numbered, and the rest of the species and the slab's nearest atoms follow.", "cell_ang": [[10.363, 0.0, 0.0], [-0.074, 10.699, 0.0], [0.0, 0.0, 25.0]], "atoms": ["O1 0.00 0.00 0.00", "C2 0.68 0.14 1.03", "O3 1.66 -0.62 1.38", "C4 -0.87 2.05 1.64", "C5 0.38 1.26 1.99", "Al6 0.43 0.23 -1.84", "H -1.02 2.85 2.36", "H -0.78 2.50 0.65", "H -1.75 1.40 1.64", "H 1.27 1.90 1.98", "H 0.34 0.83 3.00", "H 1.98 -1.39 0.75", "O 2.70 -2.59 0.13", "O 1.50 -1.22 -1.93", "O -1.13 -0.69 -2.34", "O 1.79 1.43 -1.30", "O -0.66 1.76 -2.37", "H 3.63 -2.39 0.20", "O 1.47 0.60 -3.73", "H 1.51 2.29 -0.92", "Al 1.98 -2.85 -1.46", "Al -1.99 0.75 -2.92", "O 1.28 4.08 -0.40", "Al 2.48 -0.98 -3.45", "H -3.84 2.45 -0.03", "Al 2.81 1.65 -2.81", "H 1.91 4.34 0.28", "Al -1.13 -2.03 -3.49", "Al -0.08 3.09 -3.35", "O 0.43 -3.79 -0.98", "O 0.50 -2.27 -4.06", "O 3.76 0.12 -2.72", "H -0.43 -3.46 -0.73", "O 1.67 3.29 -3.27"]}, "run_times": ["the ground state of a slab in VASP, in PBEsol and then r²SCAN and then HSE06, with its answer to a field (122 atoms): 814 s on 16 vCPUs (AMD EPYC).", "a core hole of a slab in VASP, in PBEsol and then r²SCAN and then HSE06, 6 runs (122 atoms): 394 to 1,002 s each on 16 vCPUs (AMD EPYC, Intel Xeon).", "a core hole of a slab in VASP, in r²SCAN and then HSE06 (122 atoms): 766 s on 16 vCPUs (Intel Xeon)."]}